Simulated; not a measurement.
{"formula": "In(IO3)3", "space_group": "R-3", "property": "infrared spectrum", "method": {"name": "r²SCAN+rVV10, from the harmonic vibrations at Γ and the Born charges, with the response to a field in r²SCAN", "program": "dft", "known_error": "In our tests of r²SCAN on 200 measured infrared and Raman lines of 41 crystals, half of the frequencies were within 1.6% and nine in ten within 7%, soft ones worst, but no intensity was compared with a measurement."}, "notes": ["By symmetry, the optical modes are 13Ag + 13Eg, seen in Raman spectra alone; and 12Au + 12Eu, seen in infrared spectra alone.", "Only a few kinds of bond are examined in naming a mode's motion, so it may also stretch others.", "The lines are at their harmonic, transverse frequencies. Stability away from Γ wasn't calculated. Intensities are areas, averaged over directions and for a mole of the formula as it's written. A relative one has the largest as 100, and is null where symmetry forbids the line. Brackets give the direction of the field that is absorbed. Only the main shares of the kinetic energy are given.", "The values leave out spin–orbit coupling.", "The remaining notes are on the crystal's structure and ground state.", "The gap in r²SCAN+rVV10 is typically 20 to 30% too narrow, by our tests."], "structure": {"cell": {"a": 9.715, "c": 14.076}, "sites": [["In", "6c", 0, 0, 0.1766], ["I", "18f", 0.0049, 0.2971, 0.5822], ["O", "18f", 0.0311, 0.1862, 0.2728], ["O", "18f", 0.0301, 0.7547, 0.5432], ["O", "18f", 0.0454, 0.201, 0.9086]], "relaxed_in": "r²SCAN+rVV10", "starting_structure": "a measured one from the Crystallography Open Database"}, "values": {"infrared_active_lines": 24, "strongest_line_cm-1": 704, "its_intensity_km_per_mol": 2155, "total_intensity_km_per_mol": 7864, "highest_polar_longitudinal_frequency_cm-1": 846, "lines": [{"frequency_cm-1": 64, "symmetry": "Eg", "relative_intensity": null, "raman_active": true, "kinetic_energy": "I 69%, O 26%", "motion": "shifts IO₃ groups"}, {"frequency_cm-1": 72, "symmetry": "Au (∥ c)", "relative_intensity": 0, "raman_active": false, "kinetic_energy": "I 56%, In 24%, O 20%"}, {"frequency_cm-1": 74, "symmetry": "Ag", "relative_intensity": null, "raman_active": true, "kinetic_energy": "In 46%, I 35%, O 19%"}, {"frequency_cm-1": 84, "symmetry": "Eg", "relative_intensity": null, "raman_active": true, "kinetic_energy": "I 64%, O 19%, In 17%", "motion": "shifts IO₃ groups"}, {"frequency_cm-1": 92, "symmetry": "Au (∥ c)", "relative_intensity": 0, "raman_active": false, "kinetic_energy": "O 56%, I 44%", "motion": "shifts IO₃ groups"}, {"frequency_cm-1": 97, "symmetry": "Ag", "relative_intensity": null, "raman_active": true, "kinetic_energy": "I 64%, O 28%", "motion": "shifts IO₃ groups"}, {"frequency_cm-1": 102, "symmetry": "Eu (⊥ c)", "relative_intensity": 15, "raman_active": false, "kinetic_energy": "I 61%, O 27%", "motion": "shifts IO₃ groups"}, {"frequency_cm-1": 116, "symmetry": "Eu (⊥ c)", "relative_intensity": 3, "raman_active": false, "kinetic_energy": "I 65%, O 27%", "motion": "shifts IO₃ groups"}, {"frequency_cm-1": 118, "symmetry": "Eg", "relative_intensity": null, "raman_active": true, "kinetic_energy": "O 49%, In 26%, I 25%"}, {"frequency_cm-1": 133, "symmetry": "Ag", "relative_intensity": null, "raman_active": true, "kinetic_energy": "O 71%, I 21%"}, {"frequency_cm-1": 133, "symmetry": "Eg", "relative_intensity": null, "raman_active": true, "kinetic_energy": "I 48%, O 42%", "motion": "shifts IO₃ groups"}, {"frequency_cm-1": 138, "symmetry": "Au (∥ c)", "relative_intensity": 0, "raman_active": false, "kinetic_energy": "I 55%, In 23%, O 22%", "motion": "shifts IO₃ groups"}, {"frequency_cm-1": 143, "symmetry": "Eu (⊥ c)", "relative_intensity": 19, "raman_active": false, "kinetic_energy": "O 38%, I 32%, In 31%"}, {"frequency_cm-1": 147, "symmetry": "Ag", "relative_intensity": null, "raman_active": true, "kinetic_energy": "I 79%, O 18%", "motion": "shifts IO₃ groups"}, {"frequency_cm-1": 165, "symmetry": "Eg", "relative_intensity": null, "raman_active": true, "kinetic_energy": "O 55%, I 27%, In 19%"}, {"frequency_cm-1": 167, "symmetry": "Au (∥ c)", "relative_intensity": 1, "raman_active": false, "kinetic_energy": "O 81%", "motion": "turns IO₃ groups"}, {"frequency_cm-1": 176, "symmetry": "Ag", "relative_intensity": null, "raman_active": true, "kinetic_energy": "O 62%, I 31%", "motion": "turns IO₃ groups"}, {"frequency_cm-1": 191, "symmetry": "Eu (⊥ c)", "relative_intensity": 7, "raman_active": false, "kinetic_energy": "O 92%", "motion": "turns IO₃ groups"}, {"frequency_cm-1": 215, "symmetry": "Au (∥ c)", "relative_intensity": 0, "raman_active": false, "kinetic_energy": "O 87%", "motion": "turns IO₃ groups"}, {"frequency_cm-1": 230, "symmetry": "Eu (⊥ c)", "relative_intensity": 10, "raman_active": false, "kinetic_energy": "O 89%", "motion": "turns IO₃ groups"}, {"frequency_cm-1": 240, "symmetry": "Eg", "relative_intensity": null, "raman_active": true, "kinetic_energy": "O 95%", "motion": "turns IO₃ groups"}, {"frequency_cm-1": 241, "symmetry": "Ag", "relative_intensity": null, "raman_active": true, "kinetic_energy": "O 69%, I 16%, In 15%"}, {"frequency_cm-1": 262, "symmetry": "Ag", "relative_intensity": null, "raman_active": true, "kinetic_energy": "O 93%", "motion": "turns IO₃ groups"}, {"frequency_cm-1": 276, "symmetry": "Au (∥ c)", "relative_intensity": 0, "raman_active": false, "kinetic_energy": "O 70%, I 26%"}, {"frequency_cm-1": 277, "symmetry": "Eu (⊥ c)", "relative_intensity": 10, "raman_active": false, "kinetic_energy": "O 56%, I 28%, In 17%"}, {"frequency_cm-1": 282, "symmetry": "Eg", "relative_intensity": null, "raman_active": true, "kinetic_energy": "O 73%, I 18%"}, {"frequency_cm-1": 318, "symmetry": "Ag", "relative_intensity": null, "raman_active": true, "kinetic_energy": "O 88%", "motion": "bends IO₃ groups"}, {"frequency_cm-1": 332, "symmetry": "Eu (⊥ c)", "relative_intensity": 23, "raman_active": false, "kinetic_energy": "O 90%", "motion": "bends IO₃ groups"}, {"frequency_cm-1": 363, "symmetry": "Au (∥ c)", "relative_intensity": 7, "raman_active": false, "kinetic_energy": "O 88%", "motion": "bends IO₃ groups"}, {"frequency_cm-1": 370, "symmetry": "Eg", "relative_intensity": null, "raman_active": true, "kinetic_energy": "O 85%", "motion": "bends IO₃ groups"}, {"frequency_cm-1": 378, "symmetry": "Au (∥ c)", "relative_intensity": 14, "raman_active": false, "kinetic_energy": "O 81%", "motion": "bends IO₃ groups"}, {"frequency_cm-1": 379, "symmetry": "Eu (⊥ c)", "relative_intensity": 2, "raman_active": false, "kinetic_energy": "O 95%", "motion": "bends IO₃ groups"}, {"frequency_cm-1": 383, "symmetry": "Ag", "relative_intensity": null, "raman_active": true, "kinetic_energy": "O 87%", "motion": "bends IO₃ groups"}, {"frequency_cm-1": 394, "symmetry": "Eg", "relative_intensity": null, "raman_active": true, "kinetic_energy": "O 91%", "motion": "bends IO₃ groups"}, {"frequency_cm-1": 408, "symmetry": "Eu (⊥ c)", "relative_intensity": 10, "raman_active": false, "kinetic_energy": "O 94%", "motion": "bends IO₃ groups"}, {"frequency_cm-1": 420, "symmetry": "Ag", "relative_intensity": null, "raman_active": true, "kinetic_energy": "O 92%", "motion": "bends IO₃ groups"}, {"frequency_cm-1": 423, "symmetry": "Eg", "relative_intensity": null, "raman_active": true, "kinetic_energy": "O 96%", "motion": "bends IO₃ groups"}, {"frequency_cm-1": 433, "symmetry": "Au (∥ c)", "relative_intensity": 3, "raman_active": false, "kinetic_energy": "O 99%", "motion": "bends IO₃ groups"}, {"frequency_cm-1": 701, "symmetry": "Eg", "relative_intensity": null, "raman_active": true, "kinetic_energy": "O 89%", "motion": "stretches I–O antisymmetrically"}, {"frequency_cm-1": 704, "symmetry": "Eu (⊥ c)", "relative_intensity": 100, "raman_active": false, "kinetic_energy": "O 90%", "motion": "stretches I–O antisymmetrically"}, {"frequency_cm-1": 714, "symmetry": "Au (∥ c)", "relative_intensity": 43, "raman_active": false, "kinetic_energy": "O 90%", "motion": "stretches I–O antisymmetrically"}, {"frequency_cm-1": 714, "symmetry": "Ag", "relative_intensity": null, "raman_active": true, "kinetic_energy": "O 90%", "motion": "stretches I–O"}, {"frequency_cm-1": 736, "symmetry": "Eg", "relative_intensity": null, "raman_active": true, "kinetic_energy": "O 88%", "motion": "stretches I–O antisymmetrically"}, {"frequency_cm-1": 749, "symmetry": "Eu (⊥ c)", "relative_intensity": 51, "raman_active": false, "kinetic_energy": "O 88%", "motion": "stretches I–O antisymmetrically"}, {"frequency_cm-1": 764, "symmetry": "Ag", "relative_intensity": null, "raman_active": true, "kinetic_energy": "O 91%", "motion": "stretches I–O antisymmetrically"}, {"frequency_cm-1": 800, "symmetry": "Eu (⊥ c)", "relative_intensity": 39, "raman_active": false, "kinetic_energy": "O 92%", "motion": "stretches I–O"}, {"frequency_cm-1": 803, "symmetry": "Eg", "relative_intensity": null, "raman_active": true, "kinetic_energy": "O 92%", "motion": "stretches I–O symmetrically"}, {"frequency_cm-1": 807, "symmetry": "Au (∥ c)", "relative_intensity": 5, "raman_active": false, "kinetic_energy": "O 93%", "motion": "stretches I–O symmetrically"}, {"frequency_cm-1": 835, "symmetry": "Au (∥ c)", "relative_intensity": 1, "raman_active": false, "kinetic_energy": "O 92%", "motion": "stretches I–O antisymmetrically"}, {"frequency_cm-1": 841, "symmetry": "Ag", "relative_intensity": null, "raman_active": true, "kinetic_energy": "O 92%", "motion": "stretches I–O"}]}, "ground_state": {"method": "r²SCAN+rVV10", "program": "dft", "energy_above_hull_meV_per_atom": 0, "magnetic_order": "none"}, "notes_on_the_results": {"notes": ["The Born charges, as means over directions and each element's atoms, are 3.89 for In, 3.90 for I and −1.73 for O. A line's dipole needn't follow from the mean Born charges, since their principal values run from 2.51 to 4.59 for In, from 2.53 to 5.19 for I and from −3.01 to −0.84 for O."]}, "run_times": {"this_property": ["r²SCAN+rVV10 finite-difference Γ-point phonons with their ground state (26 atoms, 32 k-points): 1.9 min on 16 vCPUs (AMD EPYC).", "r²SCAN DFPT permittivity and Born charges with their ground state (26 atoms, 32 k-points, further k-points of its own for the field's response): 17 s on 16 vCPUs (AMD EPYC).", "Together these used 36 vCPU-minutes."]}}